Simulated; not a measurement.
{"film": "Ru", "face": "Ru(0001)", "precursor": "Ru(tmm)(CO)3", "co_reactants": ["CH3CH2I", "H2"], "abbreviations": {"tmm": "trimethylenemethane, C4H6"}, "about": "A calculated cycle of thermal atomic layer deposition (ALD), in growth on one face of the film itself, so it says nothing of nucleation on another material. Its values are calculated, and use a measurement only where they say so. The precursor and the process may never have been tried, and volatility wasn't calculated. * marks an adsorbed species, (g) a gas and (s) a solid. Formulas show which atoms are joined, and no multiple bonds.", "caveat": "In rev-vdW-DF2's tests of this slab with Cl, CO and an adatom, a finer k-mesh than the energies' moved an energy of adsorption by up to 0.01 eV (0.5%), a wider cell (where the site was the same) by 0.01 eV (0.6%), and more held layers by 0.07 eV (3.3%), where the percentages are of those energies' mean size.", "series": ["Thermal ALD on Ru(0001) with CH3CH2I and then H2, in which the metal's precursor changes", "Thermal ALD on Ru(0001) from Ru(tmm)(CO)3, in which the co-reactant changes", "Thermal ALD from Ru(tmm)(CO)3 and CH3CH2I and then H2, in which the film or its face changes"], "conditions": "Ru(tmm)(CO)3 at 10 Pa for 2 s, then CH3CH2I at 100 Pa for 10 s, then H2 at 100 Pa for 10 s, each followed by 5 s in vacuum.", "method": {"slab": "The slab was cut from the crystal at rev-vdW-DF2's lattice (a = 2.711, c = 4.276 Å), and is 6.4 Å thick, with its lowest 50% of atoms held.", "dft": "Plane-wave PAW DFT in our DFT code. Each adsorbed fragment and each step was calculated alone on a slab about 11 to 14 Å wide. Learned potentials proposed poses and paths, and rev-vdW-DF2 gave the structures and the adsorbates' harmonic vibrations. r²SCAN+rVV10, optB88-vdW and RPBE are single points on those. optB88-vdW is close kin to rev-vdW-DF2, so their agreement shows little. RPBE has no dispersion, and can leave a molecule unbound on those structures, which acts as a false barrier to its landing, so its kinetics means little for bulky precursors.", "network": "The steps were listed by rule: the loss of each ligand, the scissions of small fragments, chosen transfers of H and of ligands, and the ways to volatile products. A step outside that list may be faster. A metal complex or silane that any of our cycles doses is taken only in the pose in which it lands, even where a step makes it on the face. Some have a form that is lower by 0.2 to about 2 eV, so such a step can be far too slow. A larger ligand breaks down only by the one or two routes that a rough search with the learned potential PET-MAD found easiest, and takes H in one order. That choice matters: for one Ru precursor, adding other cycles' carbon fragments cut the growth 7 to 600 times, and the precursor's own deposition thousands of times.", "rates": "Harmonic transition-state theory, on the adsorbates' own modes less a saddle's lowest, with those under 50 cm⁻¹ raised to that, and ideal gases with their full entropy. There's no tunnelling, and equivalent paths count once. Diffusion and a molecule's landing in its adsorbed state are assumed to have no barrier. An atom joins or leaves a solid, with no barrier, as a bare adatom. On a flat face a lone one usually lies well above the solid, so the last ligand may leave more easily at a real step or island. A metal atom can also do so with one of the face's O, as at a kink, and in a further run with one halogen. Either can give etching, which may or may not be real. Where DFT's layers of a compound film's own elements, or of Al or Zn, gather into islands, atoms also pass straight between those and the solids, which can speed etching as well as growth, though a step's values are a lone adatom's. Other atoms first have to leave theirs.", "simulation": "Our own mean-field rate equations, with 15 sites a nm² and nothing fitted to measurements, ran from the clean face for up to 100 cycles. Residues can go on building up for thousands, so even a growth that isn't marked as still changing may later fall, or stop. By-products never return, one with a metal, Si or B but no C or H leaves no faster than its vapour pressure in that functional allows (where it isn't also a reactant, and the calculated solids and 100 Pa of O2 can make it up; RPBE's is often many powers of ten above the others', and can give false etching), and the face keeps its structure. In a cycle, residues stay on top and block the face, and a solid that their chemical potentials favour is only noted. The precursor was also run by itself, on the steps that all its cycles on this face share, and once more with its metal's carbides, nitrides, oxides and phosphides free to grow and one atomic layer of the film within reach. Any carbon of its own can also become graphite, with no barrier, in a third such run, and in no other. In those three its own O, and its N except on a nitride, are crowded as its other fragments are. No other solid has a surface of its own, so the model can miss the growth of an oxide that ends a real window. The cycles ended sooner only where they repeated exactly, or were very slow to integrate. Any others are marked as still changing if their deposit varied by over 5% plus 0.005 atoms a nm² in the last 30, unless they swing. A swing's mean can depend on the time steps. Bare foreign adatoms that are under 1e-20 a site name no solid, unless the face also holds islands of them, or bare carbon chains.", "crowding": "A fragment's binding weakens as in DFT's layers of it, or of one with the same two or more atoms other than H, and steeply beyond the densest, which a small cell can make too sharp for a large ligand. Any other, and NH3, is raised by the layer's spreading pressure times its van der Waals footprint, and if it's volatile by at most its binding. Any attraction in DFT's layers is left out, unless single atoms gather into islands. A gas with a calculated vapour pressure counts as volatile above 1e-4 Pa, a sharp switch that can itself start or stop the growth. Only this cycle's own layers lend their curves, so another cycle on this face may crowd the same fragment differently. A molecule that may lie on top of the layer takes almost no room, so one that evaporates slowly can pile up past a layer. A metal complex's saddle is raised as its reactants are, and any other by the mean of its two sides. There are no hydrogen bonds between unlike species, so NH3 and H2O are hindered too much. In 5678 of our rev-vdW-DF2 calculations of a fragment or a saddle in a layer of another, made after this rule was chosen, the mean rise was 0.52 eV, and 0.80 eV by this rule, whose mean error was 0.50 eV (77% of the rises' mean size). 40% of those layers were of O, CO, Cl or F, and 75% on pure metals. A full layer can jam, since a step's products need their whole size in it, which can give a false lack of growth. Growth can be very sensitive to those sizes: making one residue 7% smaller cut one cycle's a hundredfold, and giving fragments that differ only in H their own sizes, in place of one, moved some onsets by over 200 K, in several functionals alike. The model also assumes that H crowds only H, that bare metal atoms crowd only each other, that a co-reactant's own O, N, halogen, Si, B, Al or Zn species crowd only each other (but for O beside a halide or oxide precursor), and that all the rest crowd each other. In DFT's layers those groups do crowd each other. The assumption stands in for a real layer's defects and for reactions on top of it, so the groups' amounts can add up to more than a real face holds. One further run has a single group. Where a layer was calculated in two cells, and its lone fragment binds more strongly in the wider one than in the narrower, that gain is left out, as is any smaller repulsion."}, "checks_against_measurements": ["This model missed our pass mark against published processes (70% of each outcome right, and temperatures within 50 K, better than guessing their median and 75% in order). So did an earlier version, whose cases guided its changes. It ran at its own doses, on flat faces, and is fitted to no case, but wasn't built blind to any. Growth counted, self-limited or not, at any temperature that the paper tried, unless one foreign solid stayed favoured. The figures are rev-vdW-DF2's. Its new cases are too few for a pass. Of 6 processes that grew the metal, it grew it in 3, but all of those are just old cases with one more dose. In 6 that grew an oxide or a nitride, it grew no metal, but nothing else either. For 7 precursors, its temperatures of decomposition were a mean 219 K from the published ones (42% of the absolute temperature; +162 K with its sign), or 120 K (23%; +40 K) if their carbon can become graphite, against 85 K for guessing their median. Many of the published ones are only upper bounds, and one is disputed. On the old cases, which are no test of the changes, it grew the metal in 19 of the 24 that did (RPBE in 4, and rev-vdW-DF2 in 2 if every adsorbate crowds every other), and wrongly in 3 of the 11 that didn't. It was off by 78 K (16%; +58 K) in 18 lowest reported temperatures of growth, against 47 K for guessing, and by 267 K (50%; +255 K) in 8 of decomposition, or 126 K (24%; +37 K) with graphite, against 86 K. Temperatures outside 50 to 650 °C count as those ends, and without graphite 9 of the 15 precursors didn't decompose below 650 °C. Most of the processes that grew the metal burn the ligands of Ru, Rh or Ir, and none confirms the model's growth from a chloride, or of a silicide or an aluminide.", "Against the tabulated enthalpies of 26 whole reactions of 12 precursors (halides, carbonyls and RuO₄), for each molecule of precursor, the mean absolute error was 1.57 eV (47% of the mean size) in rev-vdW-DF2, 1.59 (47%) in r²SCAN+rVV10, 1.94 (57%) in optB88-vdW and 1.76 (52%) in RPBE. Every one was too far uphill in every method, so the methods' spread doesn't show this error. VASP repeated three of them in all but RPBE, and was a further 0.05 to 0.36 eV uphill (2% to 13% of the error). In rev-vdW-DF2, 93 differences between them of over 0.3 eV (5.1 on average) were 15% off, and 95% had the right sign. So rev-vdW-DF2 missed our pass mark (0.5 eV and 15%). For 3 that burn two precursors' ligands, the mean absolute error was 5.53 eV (8.9% of the mean size) in rev-vdW-DF2, 4.46 (7.1%) in r²SCAN+rVV10, 5.67 (9.1%) in optB88-vdW and 4.88 (7.8%) in RPBE. So rev-vdW-DF2 missed our pass mark (the same).", "Against 15 barriers of small molecules on Ru, Rh, Ir and NiAl, derived from measurements (three are those of functionals that match molecular beams, one of them RPBE), the mean absolute error was 0.41 eV (46% of the mean size) in rev-vdW-DF2, 0.50 (55%) in r²SCAN+rVV10, 0.35 (39%) in optB88-vdW and 0.16 (18%) in RPBE. On average rev-vdW-DF2 put the 7 from the gas 0.56 eV (77%) too low, the 5 splittings on the surface 0.29 eV (31%) too low and the 3 recombinations 0.28 eV (22%) too high. In rev-vdW-DF2, 29 differences between them of over 0.2 eV (0.87 on average) were 58% off, and 86% had the right sign. So rev-vdW-DF2 missed our pass mark (0.2 eV and 25%, with differences under 50% off and 85% right in sign). RPBE met it. Trends between faces are barely tested. No measured case had a halogen, a precursor or a large ligand, or was on Mo or a silicide.", "Against 9 binding energies of H, O and small molecules on Ru, Rh and Ir, derived from measurements, the mean absolute error was 0.33 eV (29% of the mean size) in rev-vdW-DF2, 0.49 (43%) in r²SCAN+rVV10, 0.33 (29%) in optB88-vdW and 0.29 (25%) in RPBE. In rev-vdW-DF2, all of them were too strong. RPBE's error is mostly that of NH₃ and two alkanes, which it binds too weakly or not at all. In rev-vdW-DF2, 7 differences between them of over 0.2 eV (0.61 on average) were 25% off, and 100% had the right sign. So rev-vdW-DF2 missed our pass mark (0.2 eV and 25%, with differences under 50% off and 85% right in sign). Trends between faces are barely tested. No measured case had a halogen, a precursor or a large ligand, or was on Mo or a compound."], "this_network": {"fragments": 68, "steps": {"with a saddle": 88, "with no saddle on their lowest proposed path": 2, "with an estimated top": 5, "dropped, since a fragment of theirs falls apart by itself": 2}, "layers": 12}, "how_steps_are_given": "Each functional's list is the reaction energy and the barrier (electronic, in eV), and log10 of the rate constant per second at 200, 300 and 400 °C. All are for the bare face, and count from reactants that lie apart, so crowding changes them. A rate is the constant times each reactant's coverage, and a landing's is for one site at its dose's pressure. The bonds and the prefactor are rev-vdW-DF2's, and the prefactor goes with the electronic barrier at 300 °C. The lists of fastest steps rank only scissions, chosen transfers and desorption, and not additions or most other reverse steps, which may be faster.", "cycle": {"simulation": "rev-vdW-DF2's at 275 °C", "outcome": "self-limited growth, with solid C favoured", "its last cycle's balance for each Ru atom, to two figures, without traces but with side reactions, which an endless supply of gas can make huge": "Ru(tmm)(CO)3(g) + 1.6 H2(g) → Ru(s) + 0.31 CH3CHCH2(g) + 0.76 C2H4(g) + 0.3 C2H2(g) + 3 CO(g) + 0.94 CH4(g)", "doubt": "For its gases to leave at 275 °C, the model's crowding has to weaken their binding: C2H2's by at least 1.2 eV. On a real face they may stay, or react in another way.", "route": "One closed route along that cycle's net flows, for one unit of Ru. Others run beside it, so its net reaction needn't be the balance. On balance this route takes up no CH3CH2I.", "net": {"reaction": "Ru(tmm)(CO)3(g) + 3 H2(g) → Ru(s) + C2H4(g) + 3 CO(g) + 2 CH4(g)", "electronic energy, and free energy at 200, 300 and 400 °C with each gas at 1 bar, in eV": {"rev-vdW-DF2": [0.34, -1.1, -1.45, -1.79], "r²SCAN+rVV10": [0.29, -1.15, -1.5, -1.84], "optB88-vdW": [0.27, -1.17, -1.52, -1.85], "RPBE": [-0.22, -1.66, -2.01, -2.35]}, "agreement": "The functionals agree on the sign at 300 °C, where they differ by up to 0.56 eV, or 35% of its mean size.", "by_other_methods": {"about": "Enthalpy at 298 K, partly from measurement. The gases and the solid's free atoms are in each method, in Gaussians, with rev-vdW-DF2's vibrations. The atoms condense by their elements' measured enthalpies of sublimation (CRC Handbook, 2000), and a compound forms from its elements in rev-vdW-DF2. It has no spin–orbit coupling, whose lowering of a heavy atom would put deposition further downhill. No rate or simulation uses it. Against the tabulated enthalpies of 12 reductions of gaseous halides and oxides by H₂, the mean absolute error was 0.46 eV (20% of the mean size) in ωB97M-V, 0.55 (23%) in ωB97M(2) and 0.35 (15%) in CCSD(T). So ωB97M-V missed our pass mark (0.5 eV and 15%). On the 26 reactions by which the slabs' methods were checked, the mean absolute error was 0.72 eV (21% of the mean size) in ωB97M-V, 0.85 (25%) in ωB97M(2) and 0.32 (9.4%) in CCSD(T). On the 3 that burn ligands, the mean absolute error was 1.68 eV (2.7% of the mean size) in ωB97M-V, 1.68 (2.7%) in ωB97M(2) and 0.32 (2.1%) in CCSD(T) (on the 1 that gave a value). No scored case had Rh or Ir.", "enthalpy_at_25_°C_eV": {"CCSD(T)": -0.42, "ωB97M-V": -1.03, "ωB97M(2)": -0.07}}}, "doses": [{"dose": "Ru(tmm)(CO)3", "sum": "Ru(tmm)(CO)3(g) + C* → Ru(s) + CH2CC* + 3 CO(g) + H2(g) + 2 CH*", "steps": [{"step": "Ru(tmm)(CO)3(g) → Ru(tmm)(CO)3*", "rev-vdW-DF2": [-3.4, 0.0, 3.7, 3.7, 3.6], "r²SCAN+rVV10": [-4.0, 0.0, 3.7, 3.7, 3.6], "optB88-vdW": [-3.22, 0.0, 3.7, 3.7, 3.6], "RPBE": [-1.07, 0.0, 3.7, 3.7, 3.6]}, {"step": "Ru(tmm)(CO)3* → Ru(CH2C(CH)CH2)(CO)3* + H*", "rev-vdW-DF2": [-0.92, 0.36, 10.1, 10.5, 10.9], "r²SCAN+rVV10": [-1.0, 0.38, 9.9, 10.4, 10.8], "optB88-vdW": [-0.76, 0.49, 8.8, 9.5, 10.0], "RPBE": [-0.58, 0.59, 7.6, 8.5, 9.2], "bonds_at_the_saddle": "C–H 1.55 Å", "log10_prefactor": 13.7}, {"step": "Ru(CH2C(CH)CH2)(CO)3* → Ru(CO)3* + CH2C(CH)CH2*", "note": "Its top isn't a converged saddle, but is held where a learned potential's was.", "rev-vdW-DF2": [-0.03, 0.51, 7.8, 8.9, 9.6], "r²SCAN+rVV10": [-0.03, 0.59, 7.0, 8.2, 9.0], "optB88-vdW": [-0.05, 0.41, 8.9, 9.8, 10.4], "RPBE": [-0.11, 0.17, 11.4, 11.8, 12.1], "log10_prefactor": 13.4}, {"step": "Ru(CO)3* → Ru(CO)2* + CO*", "note": "Its top isn't a converged saddle, but is held where a learned potential's was.", "rev-vdW-DF2": [-0.11, 0.21, 11.0, 11.3, 11.6], "r²SCAN+rVV10": [-0.18, 0.24, 10.7, 11.1, 11.4], "optB88-vdW": [-0.08, 0.23, 10.8, 11.2, 11.5], "RPBE": [-0.05, 0.26, 10.4, 10.9, 11.2], "log10_prefactor": 13.2}, {"step": "CH2C(CH)CH2* → CH2C(C)CH2* + H*", "rev-vdW-DF2": [-0.33, 0.27, 11.1, 11.5, 11.8], "r²SCAN+rVV10": [-0.38, 0.26, 11.2, 11.6, 11.8], "optB88-vdW": [-0.29, 0.3, 10.7, 11.2, 11.5], "RPBE": [-0.29, 0.3, 10.7, 11.2, 11.5], "bonds_at_the_saddle": "C–H 1.59 Å", "log10_prefactor": 13.8}, {"step": "CH2C(C)CH2* → CH2C(C)CH* + H*", "rev-vdW-DF2": [0.1, 0.64, 7.6, 8.6, 9.3], "r²SCAN+rVV10": [0.06, 0.63, 7.7, 8.7, 9.4], "optB88-vdW": [0.21, 0.74, 6.5, 7.7, 8.5], "RPBE": [0.19, 0.72, 6.8, 7.9, 8.7], "bonds_at_the_saddle": "C–H 1.65 Å", "log10_prefactor": 14.2}, {"step": "CH2C(C)CH* → CH2CC* + CH*", "rev-vdW-DF2": [-0.5, 0.8, 5.6, 7.0, 8.0], "r²SCAN+rVV10": [-0.6, 0.85, 5.0, 6.5, 7.6], "optB88-vdW": [-0.48, 0.77, 5.9, 7.2, 8.2], "RPBE": [-0.49, 0.66, 7.0, 8.2, 9.0], "bonds_at_the_saddle": "C–C 1.87 Å", "log10_prefactor": 14.0}, {"step": "Ru(CO)2* → Ru(CO)* + CO*", "rev-vdW-DF2": [0.18, 0.41, 9.1, 9.9, 10.5], "r²SCAN+rVV10": [0.25, 0.51, 8.0, 9.0, 9.7], "optB88-vdW": [0.07, 0.33, 10.0, 10.6, 11.1], "RPBE": [-0.23, 0.13, 12.1, 12.4, 12.6], "bonds_at_the_saddle": "Ru–O 3.27 Å", "log10_prefactor": 13.5}, {"step": "Ru(CO)* → Ru* + CO*", "rev-vdW-DF2": [-0.19, 0.27, 10.0, 10.5, 10.9], "r²SCAN+rVV10": [-0.21, 0.27, 9.9, 10.5, 10.8], "optB88-vdW": [-0.22, 0.26, 10.1, 10.5, 10.9], "RPBE": [-0.22, 0.31, 9.6, 10.2, 10.6], "bonds_at_the_saddle": "Ru–C 2.84 Å", "log10_prefactor": 12.9}, {"step": "CO* → CO(g)", "times": "3", "rev-vdW-DF2": [2.03, 2.03, -5.3, -1.7, 0.8], "r²SCAN+rVV10": [2.22, 2.22, -7.3, -3.4, -0.6], "optB88-vdW": [1.99, 1.99, -4.8, -1.3, 1.1], "RPBE": [1.65, 1.65, -1.2, 1.7, 3.7], "log10_prefactor": 16.2}, {"step": "C* + H* → CH*", "rev-vdW-DF2": [-0.05, 0.79, 4.9, 6.4, 7.5], "r²SCAN+rVV10": [0.04, 0.86, 4.2, 5.8, 7.0], "optB88-vdW": [-0.11, 0.79, 5.0, 6.4, 7.5], "RPBE": [-0.12, 0.78, 5.1, 6.6, 7.6], "bonds_at_the_saddle": "C–H 1.62 Å", "log10_prefactor": 13.4}, {"step": "2 H* → H2*, with no saddle by assumption", "note": "Many starts of H2* fell apart as they relaxed on the learned potential PET-MAD, so the simulation lets it split and rejoin with no saddle, beside any path that has one. DFT didn't test that.", "reaction_energy_eV": {"rev-vdW-DF2": 0.71, "r²SCAN+rVV10": 0.77, "optB88-vdW": 0.67, "RPBE": 0.66}}, {"step": "H2* → H2(g)", "rev-vdW-DF2": [0.52, 0.52, 9.1, 9.9, 10.5], "r²SCAN+rVV10": [0.69, 0.69, 7.3, 8.5, 9.3], "optB88-vdW": [0.44, 0.44, 9.9, 10.6, 11.1], "RPBE": [0.28, 0.28, 11.6, 12.0, 12.3], "log10_prefactor": 14.5}, {"step": "Ru* → Ru(s)", "reaction_energy_eV": {"rev-vdW-DF2": -1.34, "r²SCAN+rVV10": -1.37, "optB88-vdW": -1.26, "RPBE": -1.24}}]}, {"dose": "H2", "sum": "CH2CC* + 4 H2(g) + 2 CH* → C2H4(g) + 2 CH4(g) + C*", "steps": [{"step": "CH2CC* → CH2C* + C*", "rev-vdW-DF2": [-0.57, 1.02, 2.2, 4.1, 5.4], "r²SCAN+rVV10": [-0.69, 1.01, 2.3, 4.1, 5.4], "optB88-vdW": [-0.57, 1.03, 2.1, 4.0, 5.3], "RPBE": [-0.53, 1.03, 2.1, 4.0, 5.3], "bonds_at_the_saddle": "C–C 2.02 Å", "log10_prefactor": 13.1}, {"step": "H2(g) → H2*", "times": "4", "rev-vdW-DF2": [-0.52, 0.0, 5.8, 5.7, 5.7], "r²SCAN+rVV10": [-0.69, 0.0, 5.8, 5.7, 5.7], "optB88-vdW": [-0.44, 0.0, 5.8, 5.7, 5.7], "RPBE": [-0.28, 0.0, 5.8, 5.7, 5.7]}, {"step": "H2* → 2 H*, with no saddle by assumption", "times": "4", "note": "Many starts of H2* fell apart as they relaxed on the learned potential PET-MAD, so the simulation lets it split and rejoin with no saddle, beside any path that has one. DFT didn't test that.", "reaction_energy_eV": {"rev-vdW-DF2": -0.71, "r²SCAN+rVV10": -0.77, "optB88-vdW": -0.67, "RPBE": -0.66}}, {"step": "CH2C* + H* → CH2CH*", "rev-vdW-DF2": [0.52, 0.62, 6.5, 7.7, 8.5], "r²SCAN+rVV10": [0.57, 0.66, 6.1, 7.3, 8.2], "optB88-vdW": [0.5, 0.62, 6.5, 7.7, 8.5], "RPBE": [0.49, 0.6, 6.7, 7.8, 8.6], "bonds_at_the_saddle": "C–H 1.52 Å", "log10_prefactor": 13.1}, {"step": "CH2CH* + H* → C2H4*", "rev-vdW-DF2": [0.31, 0.59, 6.7, 7.9, 8.7], "r²SCAN+rVV10": [0.35, 0.62, 6.4, 7.6, 8.4], "optB88-vdW": [0.27, 0.59, 6.7, 7.9, 8.7], "RPBE": [0.28, 0.58, 6.8, 8.0, 8.7], "bonds_at_the_saddle": "C–H 1.57 Å", "log10_prefactor": 13.1}, {"step": "C2H4* → C2H4(g)", "rev-vdW-DF2": [1.45, 1.45, 1.4, 4.1, 6.0], "r²SCAN+rVV10": [1.72, 1.72, -1.5, 1.7, 3.9], "optB88-vdW": [1.28, 1.28, 3.3, 5.6, 7.3], "RPBE": [0.53, 0.53, 11.2, 12.2, 12.9], "log10_prefactor": 16.9}, {"step": "CH* + H* → CH2*", "times": "2", "rev-vdW-DF2": [0.59, 0.66, 6.1, 7.4, 8.2], "r²SCAN+rVV10": [0.65, 0.71, 5.5, 6.9, 7.8], "optB88-vdW": [0.57, 0.66, 6.1, 7.4, 8.2], "RPBE": [0.55, 0.62, 6.5, 7.7, 8.5], "bonds_at_the_saddle": "C–H 1.50 Å", "log10_prefactor": 13.1}, {"step": "CH2* + H* → CH3*", "times": "2", "rev-vdW-DF2": [0.19, 0.63, 6.2, 7.4, 8.3], "r²SCAN+rVV10": [0.24, 0.67, 5.7, 7.0, 7.9], "optB88-vdW": [0.13, 0.62, 6.3, 7.5, 8.4], "RPBE": [0.12, 0.6, 6.5, 7.7, 8.5], "bonds_at_the_saddle": "C–H 1.59 Å", "log10_prefactor": 12.9}, {"step": "CH3* + H* → CH4*", "times": "2", "rev-vdW-DF2": [0.52, 1.16, 1.8, 4.1, 5.7], "r²SCAN+rVV10": [0.67, 1.28, 0.6, 3.1, 4.8], "optB88-vdW": [0.31, 1.06, 2.9, 5.0, 6.5], "RPBE": [-0.01, 0.96, 4.0, 5.9, 7.2], "bonds_at_the_saddle": "C–H 1.56 Å", "log10_prefactor": 14.3}, {"step": "CH4* → CH4(g)", "times": "2", "rev-vdW-DF2": [0.13, 0.13, 11.4, 11.4, 11.4], "r²SCAN+rVV10": [0.18, 0.18, 10.8, 10.9, 11.0], "optB88-vdW": [0.16, 0.16, 10.9, 11.1, 11.1], "RPBE": [-0.11, 0.0, 13.0, 13.1, 13.1], "log10_prefactor": 12.5}]}]}, "competing_reactions": {"fastest_steps_of_each_reactant_and_ligand": {"Ru(tmm)(CO)3*": [{"step": "Ru(tmm)(CO)3* → Ru(CH2C(CH)CH2)(CO)3* + H*", "values": "as above"}, {"step": "Ru(tmm)(CO)3* → Ru(tmm)(CO)2* + CO*", "rev-vdW-DF2": [-0.79, 0.26, 9.1, 9.7, 10.1], "r²SCAN+rVV10": [-0.8, 0.28, 8.9, 9.4, 9.9], "optB88-vdW": [-0.86, 0.24, 9.4, 9.9, 10.2], "RPBE": [-0.97, 0.3, 8.7, 9.3, 9.8], "bonds_at_the_saddle": "Ru–C 2.22 Å", "log10_prefactor": 11.9}, {"step": "Ru(tmm)(CO)3* → Ru(CO)3* + tmm*", "note": "Its top is the highest of several saddles.", "rev-vdW-DF2": [-1.14, 0.41, 8.4, 9.1, 9.6], "r²SCAN+rVV10": [-1.18, 0.39, 8.6, 9.3, 9.7], "optB88-vdW": [-1.15, 0.49, 7.6, 8.4, 9.0], "RPBE": [-1.01, 0.68, 5.6, 6.8, 7.6], "bonds_at_the_saddle": "Ru–C 2.17 Å", "log10_prefactor": 12.7}, {"step": "Ru(tmm)(CO)3* → Ru(tmm)(CO)3(g)", "rev-vdW-DF2": [3.4, 3.4, -18.3, -12.0, -7.5], "r²SCAN+rVV10": [4.0, 4.0, -24.7, -17.2, -12.0], "optB88-vdW": [3.22, 3.22, -16.4, -10.3, -6.1], "RPBE": [1.07, 1.07, 6.5, 8.5, 9.9], "log10_prefactor": 17.9}], "CH3CH2I*": [{"step": "CH3CH2I* → C2H5* + I*", "note": "In DFT further bonds parted beyond its top.", "rev-vdW-DF2": [-1.63, 0.1, 12.6, 12.7, 12.8], "r²SCAN+rVV10": [-1.84, 0.13, 12.3, 12.5, 12.6], "optB88-vdW": [-1.51, 0.11, 12.5, 12.7, 12.7], "RPBE": [-1.32, 0.16, 12.0, 12.2, 12.4], "bonds_at_the_saddle": "C–I 2.59 Å", "log10_prefactor": 13.6}, {"step": "CH3CH2I* → C2H4* + H* + I*", "note": "In DFT further bonds parted beyond its top. No minimum was found for CH2CH2I*, whose pieces stand for it.", "rev-vdW-DF2": [-2.09, 0.1, 12.6, 12.7, 12.8], "r²SCAN+rVV10": [-2.39, 0.13, 12.3, 12.5, 12.6], "optB88-vdW": [-1.86, 0.11, 12.5, 12.6, 12.7], "RPBE": [-1.54, 0.17, 12.0, 12.2, 12.3], "bonds_at_the_saddle": "C–H 1.17 Å", "log10_prefactor": 13.6}, {"step": "CH3CH2I* → CH3CH2I(g)", "rev-vdW-DF2": [1.43, 1.43, 1.5, 4.0, 5.7], "r²SCAN+rVV10": [1.64, 1.64, -0.8, 2.1, 4.1], "optB88-vdW": [1.4, 1.4, 1.8, 4.3, 6.0], "RPBE": [0.44, 0.44, 12.0, 12.7, 13.1], "log10_prefactor": 16.6}], "H2*": [{"step": "H2* → 2 H*", "rev-vdW-DF2": [-0.71, 0.04, 13.0, 13.1, 13.1], "r²SCAN+rVV10": [-0.77, 0.02, 13.0, 13.1, 13.1], "optB88-vdW": [-0.67, 0.05, 13.0, 13.1, 13.1], "RPBE": [-0.66, 0.04, 13.0, 13.1, 13.1], "bonds_at_the_saddle": "H–H 1.18 Å", "log10_prefactor": 13.4}, {"step": "H2* → H2(g)", "values": "as above"}], "tmm*": [{"step": "tmm* → CH2C(CH)CH2* + H*", "rev-vdW-DF2": [0.2, 0.77, 6.4, 7.6, 8.4], "r²SCAN+rVV10": [0.14, 0.75, 6.6, 7.7, 8.5], "optB88-vdW": [0.34, 0.91, 5.0, 6.4, 7.4], "RPBE": [0.33, 0.88, 5.2, 6.6, 7.6], "bonds_at_the_saddle": "C–H 1.60 Å", "log10_prefactor": 14.4}], "CO*": [{"step": "CO* → CO(g)", "values": "as above"}, {"step": "CO* → C* + O*", "rev-vdW-DF2": [-0.25, 2.03, -8.7, -5.1, -2.5], "r²SCAN+rVV10": [-0.44, 2.07, -9.1, -5.4, -2.8], "optB88-vdW": [-0.18, 2.13, -9.8, -5.9, -3.2], "RPBE": [0.21, 2.42, -12.9, -8.5, -5.4], "bonds_at_the_saddle": "C–O 1.77 Å", "log10_prefactor": 12.8}]}, "the_precursor_alone": {"about": "One dose and purge of the precursor on the clean face at 400 °C, in rev-vdW-DF2's simulation.", "gases_given_off_less_taken_up_per_nm2": {"CO(g)": 13, "H2(g)": 10, "Ru(tmm)(CO)3(g)": -4.3, "C2H2(g)": 2.2, "CH3CCH(g)": 0.023}, "left_on_each_nm2": {"C2*": 5.3, "CHC*": 0.43, "CH2CC*": 0.36, "CH*": 0.33, "C*": 0.052}, "one_of_its_routes": "Ru(tmm)(CO)3(g) → Ru(s) + C2H2(g) + 3 CO(g) + 2 H2(g) + C2*", "steps": [{"step": "Ru(tmm)(CO)3(g) → Ru(tmm)(CO)3*", "values": "as above"}, {"step": "Ru(tmm)(CO)3* → Ru(CH2C(CH)CH2)(CO)3* + H*", "values": "as above"}, {"step": "Ru(CH2C(CH)CH2)(CO)3* → Ru(CO)3* + CH2C(CH)CH2*", "values": "as above"}, {"step": "Ru(CO)3* → Ru(CO)2* + CO*", "values": "as above"}, {"step": "CH2C(CH)CH2* → CH2C(C)CH2* + H*", "values": "as above"}, {"step": "CH2C(C)CH2* → CH2C(C)CH* + H*", "values": "as above"}, {"step": "CH2C(C)CH* → CH2CC* + CH*", "values": "as above"}, {"step": "Ru(CO)2* → Ru(CO)* + CO*", "values": "as above"}, {"step": "CH2CC* → CH2C* + C*", "values": "as above"}, {"step": "Ru(CO)* → Ru* + CO*", "values": "as above"}, {"step": "CH2C* → CHC* + H*", "rev-vdW-DF2": [-0.1, 0.81, 6.2, 7.5, 8.4], "r²SCAN+rVV10": [-0.18, 0.77, 6.6, 7.8, 8.7], "optB88-vdW": [0.03, 0.94, 4.8, 6.3, 7.4], "RPBE": [0.05, 0.93, 4.9, 6.4, 7.4], "bonds_at_the_saddle": "C–H 1.48 Å", "log10_prefactor": 14.6}, {"step": "CHC* → C2* + H*", "rev-vdW-DF2": [0.48, 1.31, 0.7, 2.9, 4.5], "r²SCAN+rVV10": [0.42, 1.31, 0.7, 2.9, 4.5], "optB88-vdW": [0.52, 1.35, 0.3, 2.6, 4.2], "RPBE": [0.55, 1.37, 0.0, 2.4, 4.0], "bonds_at_the_saddle": "C–H 1.60 Å", "log10_prefactor": 14.4}, {"step": "CO* → CO(g)", "times": "3", "values": "as above"}, {"step": "C* + H* → CH*", "values": "as above"}, {"step": "2 CH* → C2H2*", "rev-vdW-DF2": [0.42, 1.22, -0.2, 2.1, 3.7], "r²SCAN+rVV10": [0.53, 1.34, -1.6, 1.0, 2.7], "optB88-vdW": [0.45, 1.23, -0.4, 2.0, 3.6], "RPBE": [0.38, 1.17, 0.3, 2.5, 4.1], "bonds_at_the_saddle": "C–C 2.09 Å", "log10_prefactor": 12.8}, {"step": "C2H2* → C2H2(g)", "rev-vdW-DF2": [3.22, 3.22, -17.1, -11.2, -7.1], "r²SCAN+rVV10": [3.5, 3.5, -20.1, -13.7, -9.2], "optB88-vdW": [3.0, 3.0, -14.8, -9.3, -5.5], "RPBE": [2.42, 2.42, -8.7, -4.2, -1.1], "log10_prefactor": 17.1}, {"step": "2 H* → H2*, with no saddle by assumption", "times": "2", "values": "as above"}, {"step": "H2* → H2(g)", "times": "2", "values": "as above"}, {"step": "Ru* → Ru(s)", "values": "as above"}]}, "by_thermodynamics": {"about": "Each reactant's most favourable overall reaction by itself or with the film, whatever its rate, among the calculated solids and this network's gases, by rev-vdW-DF2's free energy at 300 °C.", "Ru(tmm)(CO)3": {"reaction": "Ru(tmm)(CO)3(g) → Ru(s) + 4 C(s) + 3/2 CO2(g) + 3/2 CH4(g)", "electronic energy, and free energy at 200, 300 and 400 °C with each gas at 1 bar, in eV": {"rev-vdW-DF2": [-3.36, -4.34, -4.53, -4.72], "r²SCAN+rVV10": [-3.42, -4.4, -4.59, -4.78], "optB88-vdW": [-3.28, -4.26, -4.45, -4.64], "RPBE": [-2.65, -3.63, -3.83, -4.01]}, "agreement": "The functionals agree on the sign at 300 °C, where they differ by up to 0.76 eV, or 17% of its mean size."}, "CH3CH2I": {"reaction": "CH3CH2I(g) → C(s) + CH4(g) + HI(g)", "electronic energy, and free energy at 200, 300 and 400 °C with each gas at 1 bar, in eV": {"rev-vdW-DF2": [-0.24, -0.93, -1.03, -1.14], "r²SCAN+rVV10": [-0.23, -0.91, -1.02, -1.12], "optB88-vdW": [-0.24, -0.92, -1.03, -1.14], "RPBE": [-0.18, -0.86, -0.97, -1.08]}, "agreement": "The functionals agree on the sign at 300 °C, where they differ by up to 0.06 eV, or 6% of its mean size."}, "H2": "none"}, "decomposition_in_the_gas": {"method": "Single points in Gaussian bases in our DFT code, on PBE0-D3(BJ) structures, for the single steps that a search with the learned potential OrbMol-v2 found likeliest. Saddles have transition-state theory's rates, and bonds that break without one a ceiling, from rejoining at every collision. The rates are for 10 Pa of the vapour in 100 Pa of N2, and are forward ones alone, so less is lost where the products rejoin. Surfaces, chains and routes of several steps aren't counted, and can be far faster. Against 5 measured rates of silanes' and aluminium alkyls' eliminations at high pressure, the rates were off by a mean factor of 18.1 in ωB97M-V, 19.8 in PBE0-D3(BJ) and 86.0 in r²SCAN-D4. As free-energy barriers, in ωB97M-V, 8 differences between them of over 0.2 eV (0.68 on average) were 29% off, and 100% had the right sign. So ωB97M-V missed our pass mark (tenfold, with differences under 50% off and 85% right in sign). No transition metal's rate was checked, nor the slowing at low pressure. These rates aren't in the simulation.", "Ru(tmm)(CO)3": {"fastest_at_400_°C": "Ru(tmm)(CO)3 → Ru(tmm)(CO)2 + CO", "log10 of a ceiling on the calculated channels' forward rate per second at 200, 300 and 400 °C": {"ωB97M-V": [-0.9, 2.5, 4.6], "PBE0-D3(BJ)": [-3.2, 0.6, 3.2], "r²SCAN-D4": [-3.7, 0.2, 2.9], "ωB97M(2)": [-2.6, 1.1, 3.6], "CCSD(T)": [-1.5, 2.0, 4.3]}}, "CH3CH2I": {"fastest_at_400_°C": "CH3CH2I → C2H5 + I", "log10 of a ceiling on the calculated channels' forward rate per second at 200, 300 and 400 °C": {"ωB97M-V": [-9.1, -5.1, -2.4], "PBE0-D3(BJ)": [-9.4, -5.3, -2.5], "r²SCAN-D4": [-8.0, -4.2, -1.5], "ωB97M(2)": [-10.2, -6.0, -3.1], "CCSD(T)": [-10.0, -5.8, -3.0]}}, "H2": {"fastest_at_400_°C": "H2 → 2 H", "log10 of a ceiling on the calculated channels' forward rate per second at 200, 300 and 400 °C": {"ωB97M-V": [-39.8, -31.6, -25.8], "PBE0-D3(BJ)": [-38.0, -30.1, -24.5], "r²SCAN-D4": [-39.4, -31.3, -25.6], "ωB97M(2)": [-39.8, -31.6, -25.8], "CCSD(T)": [-40.2, -31.9, -26.1]}}}}, "simulated_growth": {"about": "Simulated every 25 °C. Growth is the metal's atoms a nm² in the last cycle, and counts from 0.15. It's unlimited, as in chemical vapour deposition, if it's over 30 or if a dose of the precursor by itself still deposits over a quarter as much after 200 to 1,900 s of it, on the shared steps, which lack any traps or routes that this cycle's add. That deposit may then still be changing, by tenfold or more. What one reactant deposits otherwise is named at about that share, and etching is a net loss of the metal. Such rates assume an endless supply of gas. Self-limited growth needn't be saturated, since the cycle may clear the residues that stop a reactant by itself. A window is where growth is self-limited, the metal's share of the deposit is within 9 at.% of the film's, the precursor doesn't go on depositing with its residues, and no foreign solid is named. One is named only if it's favoured at the end of every dose (in unlimited growth, of the precursor's), among the elements and the incomplete set of compounds, nearly all binary, that were calculated. The face also has to hold over one atom a nm² of each of its foreign elements, even if only in whole ligands, so a solid may be favoured within a window too. Of several, the one that gains most for each of its atoms is named, though another may be more stable. Wherever growth passed those tests as self-limited, up to five cycles were also run with the precursor's dose 100 times as long, and likewise with that of any co-reactant with Al or Zn. The precursor's part of a deposit is its metal, and that co-reactant's is all the rest. Unless that part was then under 4.5 atoms a nm², or under 7.5 times the usual growth, whole runs followed with the dose 10 and 100 times as long, and one that swings gives its mean. A rise from one length to the next is steep if each usual dose's length adds over 0.15 atoms a nm², and over a quarter of the usual growth. Growth doesn't count as self-limited where that part passes 45 atoms a nm² (80 for the precursor on a metal, with a co-reactant of Si or B, or with one of Al or Zn where the precursor alone deposits under 0.15) with or after a steep rise, even if it then levels off. Where the hundredfold dose gave under 45, but over 13.5 and over 22.5 times the usual growth, a dose 1,000 times as long was run too, which counts only if its own rise is steep. All those runs start from the clean face, which a longer dose can poison sooner, so a rise can be missed. The amounts are given up to 400 °C, and not for the further runs. All four functionals put every checked deposition from a halide, a carbonyl or RuO4 too far uphill, by about half of its enthalpy's mean size, so a lack of growth, or etching, may be false even where they agree.", "doubt": "The precursor's carbon has no sink in the model's main runs, so any that stays shuts the face, and limits the growth by assumption. A lack of deposition by the precursor alone, or a window's upper end, is therefore no sign that it's stable. In the other limit, if its carbon can also become graphite with no barrier, which may be too easy, the precursor alone first goes on depositing at 300 °C in rev-vdW-DF2. Only bare C atoms and chains become graphite, so any other fragments can jam the face, and delay that by over 100 K. ", "rev-vdW-DF2": {"outcomes": {"50 to 125 °C": "no growth of Ru, with solid C favoured", "150 to 375 °C": "self-limited growth, with solid C favoured", "400 °C": "self-limited growth, with solid C favoured; the precursor by itself deposits more if its residues can form RuC (which is unstable to its elements at 300 °C, and so stands for an impure film)", "425 °C": "growth, with solid C favoured; the deposit rises steeply with a longer dose of Ru(tmm)(CO)3, to several layers; the precursor by itself deposits more if its residues can form RuC (which is unstable to its elements at 300 °C, and so stands for an impure film)", "450 to 650 °C": "unlimited growth, with solid C favoured; the precursor by itself deposits more if its residues can form RuC (which is unstable to its elements at 300 °C, and so stands for an impure film)"}, "°C": [100, 150, 200, 250, 300, 350, 400], "Ru in a cycle": [0.044, 0.29, 0.85, 0.78, 1.5, 2.5, 3.4], "Ru from the precursor alone, with no sink for its carbon": [0, 0, 0, 0, 0.01, 0.12, 0.43], "the same if its residues can form solids": [0, 0, 0.0057, 0, 0.0053, 0.26, 1.4], "Ru from the precursor alone, if its residues can form solids, and its carbon graphite, with no barrier": [0.018, 0, 0, 0, 5.3, 5.5, 9.0], "atoms a nm² in a cycle with longer doses of Ru(tmm)(CO)3": {"375 °C": {"times as long": [1, 10, 100], "Ru": [2.9, 5.0, 25]}, "400 °C": {"times as long": [1, 10, 100], "Ru": [3.4, 8.6, 56]}}, "still_changing_in_the_last_cycle": "100 °C", "earlier_cycles_that_did_grow_where_the_last_doesn't,_if_ten_or_more": {"100 °C": 39, "125 °C": 38}, "C left in broken ligands by its first dose": [8.2, 15, 16, 15, 15, 14, 13], "at_125_°C_where_the_cycles_give_no_growth": {"left_on_each_nm2": {"CH*": 14, "I*": 6.9, "H*": 2.0}, "most_limiting_step": "CH3* + H* → CH4*, in the dose and purge of H2. Its barrier on the bare face is 1.16 eV. Made ten times faster both ways, it raises the growth a few cycles later from 0.098 to 0.38, the most of 19 tried that pile up no residue. Over the last 20 of 200 more cycles the mean growth is 0.42 with that haste, and 0.098 without."}}, "r²SCAN+rVV10": {"outcomes": {"50 to 100 °C": "no growth of Ru, with solid C favoured", "125 to 175 °C": "self-limited growth, with solid C favoured", "200 to 225 °C": "no growth of Ru", "250 to 300 °C": "self-limited growth, with solid C favoured", "325 to 400 °C": "self-limited growth", "425 to 450 °C": "self-limited growth; the precursor by itself deposits more if its residues can form RuC (which is unstable to its elements at 300 °C, and so stands for an impure film)", "475 °C": "growth; the deposit rises steeply with a longer dose of Ru(tmm)(CO)3, to several layers; the precursor by itself deposits more if its residues can form RuC (which is unstable to its elements at 300 °C, and so stands for an impure film)", "500 to 650 °C": "unlimited growth, with solid C favoured; the precursor by itself deposits more if its residues can form RuC (which is unstable to its elements at 300 °C, and so stands for an impure film)"}, "°C": [100, 150, 200, 250, 300, 350, 400], "Ru in a cycle": [0.1, 0.18, 0.028, 0.52, 2.8, 3.3, 3.6], "Ru from the precursor alone, with no sink for its carbon": [0.014, 0, 0, 0, 0, 0.042, 0.21], "the same if its residues can form solids": [0.014, 0, 0, 0, 0, 0.067, 0.51], "Ru from the precursor alone, if its residues can form solids, and its carbon graphite, with no barrier": [0.015, 0, 0, 0, 0.0056, 5.4, 6.0], "earlier_cycles_that_did_grow_where_the_last_doesn't,_if_ten_or_more": {"200 °C": 16}, "C left in broken ligands by its first dose": [7.9, 11, 16, 16, 15, 15, 14], "at_100_°C_where_the_cycles_give_no_growth": {"left_on_each_nm2": {"H*": 9.8, "CO*": 7.3, "I*": 5.4, "CH*": 4.1}, "most_limiting_step": "CO* → CO(g), in the dose and purge of Ru(tmm)(CO)3. Its barrier on the bare face is 2.22 eV. Made ten times faster both ways, it raises the growth a few cycles later from 0.1 to 0.25, the most of 10 tried that pile up no residue. Over the last 20 of 200 more cycles the mean growth is 0.19 with that haste, and 0.1 without."}}, "optB88-vdW": {"outcomes": {"50 to 75 °C": "no growth of Ru, with solid C favoured", "100 to 350 °C": "self-limited growth, with solid C favoured", "375 to 650 °C": "unlimited growth, with solid C favoured; the precursor by itself deposits more if its residues can form RuC (which is unstable to its elements at 300 °C, and so stands for an impure film)"}, "°C": [100, 150, 200, 250, 300, 350, 400], "Ru in a cycle": [0.16, 0.54, 0.46, 1.1, 3.3, 4.3, 6.2], "Ru from the precursor alone, with no sink for its carbon": [0, 0, 0, 0.0052, 0.024, 0.96, 3.9], "the same if its residues can form solids": [0, 0, 0.006, 0, 0.047, 1.1, 6.3], "Ru from the precursor alone, if its residues can form solids, and its carbon graphite, with no barrier": [0, 0, 0, 0, 5.2, 5.5, 10], "C left in broken ligands by its first dose": [8.3, 16, 15, 15, 15, 14, 12], "at_75_°C_where_the_cycles_give_no_growth": {"left_on_each_nm2": {"CH*": 7.2, "I*": 6.9, "CO*": 5.3, "H*": 2.9}, "most_limiting_step": "None was confirmed. Making CO* → CO(g) ten times faster both ways raises the growth a few cycles later from 0.06 to 0.24, the most of 11 tried that pile up no residue, but that gain fades. Over the last 20 of 200 more cycles the mean growth is 0.064 with that haste, and 0.049 without. No other step was followed so long."}}, "RPBE": {"outcomes": {"50 to 125 °C": "no growth of Ru, with solid C favoured", "150 to 625 °C": "self-limited growth, with solid C favoured", "650 °C": "self-limited growth"}, "°C": [100, 150, 200, 250, 300, 350, 400], "Ru in a cycle": [0.031, 0.17, 0.19, 0.38, 0.4, 0.37, 0.36], "Ru from the precursor alone, with no sink for its carbon": [0, 0, 0, 0, 0, 0, 0], "Ru from the precursor alone, if its residues can form solids, and its carbon graphite, with no barrier": [0, 0, 5.4, 58, 910, 3600, 4700], "still_changing_in_the_last_cycle": "75 °C", "C left in broken ligands by its first dose": [5.5, 9.5, 9.1, 7.7, 5.0, 4.2, 4.2], "at_125_°C_where_the_cycles_give_no_growth": {"left_on_each_nm2": {"I*": 4.9, "C*": 3.1, "CHC*": 0.67, "CH*": 0.16}, "most_limiting_step": "CH2CH* + H* → C2H4*, in the dose and purge of H2. Its barrier on the bare face is 0.58 eV. Made ten times faster both ways, it raises the growth a few cycles later from 0.1 to 0.26, the most of 18 tried that pile up no residue. Over the last 20 of 200 more cycles the mean growth is 0.26 with that haste, and 0.1 without."}}, "rev-vdW-DF2, if every adsorbate crowds every other": {"50 to 200 °C": "no growth of Ru, with solid C favoured", "225 to 350 °C": "self-limited growth, with solid C favoured", "375 to 650 °C": "unlimited growth, with solid C favoured; the precursor by itself deposits more if its residues can form RuC (which is unstable to its elements at 300 °C, and so stands for an impure film)"}, "rev-vdW-DF2, if a metal atom can join or leave the film with one halogen, as at a kink": {"50 to 125 °C": "no growth of Ru, with solid C favoured", "150 to 375 °C": "self-limited growth, with solid C favoured", "400 °C": "self-limited growth, with solid C favoured; the precursor by itself deposits more if its residues can form RuC (which is unstable to its elements at 300 °C, and so stands for an impure film)", "425 °C": "growth, with solid C favoured; the deposit rises steeply with a longer dose of Ru(tmm)(CO)3, to several layers; the precursor by itself deposits more if its residues can form RuC (which is unstable to its elements at 300 °C, and so stands for an impure film)", "450 to 650 °C": "unlimited growth, with solid C favoured; the precursor by itself deposits more if its residues can form RuC (which is unstable to its elements at 300 °C, and so stands for an impure film)"}}, "one_simulated_cycle": {"about": "Cycle 20 of rev-vdW-DF2's simulation at 275 °C, on each nm². Only the largest amounts are given.", "doses": [{"dose": "Ru(tmm)(CO)3", "gases_given_off_less_taken_up": {"CO(g)": 3.4, "H2(g)": 1.1, "Ru(tmm)(CO)3(g)": -1.1, "C2H2(g)": 0.22}, "left_after_its_purge": {"I*": 6.9, "CH*": 4.0, "CHC*": 1.9, "CH2CC*": 1.6, "C2*": 0.78, "CH3CC*": 0.063}}, {"dose": "CH3CH2I", "gases_given_off_less_taken_up": {"H2(g)": 0.47, "C2H2(g)": 0.12}, "left_after_its_purge": {"I*": 6.9, "CH*": 2.9, "CHC*": 1.9, "CH2CC*": 1.6, "C2*": 1.3}}, {"dose": "H2", "gases_given_off_less_taken_up": {"H2(g)": -3.5, "CH4(g)": 1.1, "C2H4(g)": 0.85, "CH3CHCH2(g)": 0.35}, "left_after_its_purge": {"I*": 6.9, "CHC*": 2.2, "CH*": 2.0, "C2*": 0.82, "C*": 0.7, "CH2CC*": 0.49}}]}, "simulated_window_up_to_400_°C": {"rev-vdW-DF2": "none", "r²SCAN+rVV10": "325 to 400 °C", "optB88-vdW": "none", "RPBE": "none", "agreement": "The functionals disagree on whether there is one.", "rev-vdW-DF2, if every adsorbate crowds every other": "none", "rev-vdW-DF2, if a metal atom can join or leave the film with one halogen, as at a kink": "none", "what the precursor's own deposition leaves of each window if its carbon can also become graphite with no barrier": {"r²SCAN+rVV10": "none"}, "self-limited growth, without the window's other conditions": {"rev-vdW-DF2": "150 to 400 °C", "r²SCAN+rVV10": "125 to 175 and 250 to 400 °C", "optB88-vdW": "100 to 350 °C", "RPBE": "150 to 400 °C"}}}